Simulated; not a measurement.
{"film": "amorphous In–Ga–Zn oxide (In:Ga:Zn = 2:1:3)", "defect": "one added H", "method": "Plane-wave PAW DFT in VASP 6.6.1, with the potentials In_d, Ga_d_GW, Zn, O and H, at 450 eV, in a periodic amorphous cell of about 72 metal atoms, made self-consistent at the one k-point (¼, ¼, ¼). Each run begins with a rough one in PBEsol, which in a charged cell gives a BRMIX warning, as it starts from neutral atoms. Every run is a single point at a structure that r²SCAN relaxed in our DFT code, in a cell that a learned potential had quenched. A defect's structure is a minimum from a search about one site. It needn't be the lowest there, nor its charge the stable one. The cell has one defect for about 100 O, and a uniform background cancels any charge. Its O are matched to the perfect film's by the least movement, which also names any vacant site, and a distance from the defect is from the nearest of that site and its H. r²SCAN and LAK are meta-GGAs, and HSE06 is a screened hybrid. A shift is a core electron's binding energy, as XPS sees it, less its element's mean in the perfect cell. An initial-state shift has no hole, and is that of the depth of r²SCAN's 1s level, for the metals too. A shift with the hole comes from the cost in total energy of taking an electron from one atom's O 1s, In 3d, Ga 2p or Zn 2p shell and out of the cell, while the valence electrons relax, without spin, and the atoms and the other core electrons are held. That cost less the 1s level's depth is set against its mean over eight O, or two atoms of that metal, drawn at random from the perfect cell, and the difference is added to the initial-state shift. A defect's cell is aligned with the perfect one on the levels of the half of the atoms that lie furthest from the defect. The atoms described are any hydroxyl's O, the nearest metal to any H on metal and, where electrons are trapped, the nearby metal or pair of metals whose spheres gain most s electrons in r²SCAN. Beside an H, those must also match the metals that hold the electrons in our DFT code. If that leaves no O or no metal, the most changed one is added, which is that within 4 Å whose 1s level the defect moves most, up or down. In, Ga and Zn count as bonded to O within 2.65, 2.35 and 2.5 Å, and to H within 2.45, 2.2 and 2.25, and H to O within 1.3.", "film's_making": "The film is modelled by 7 cubic, periodic and stoichiometric cells of 162 atoms, with no surface and no hydrogen of their own. A learned potential cooled each from a melt, at 10 K/ps from 1,900 to 700 K, at no pressure. 3 more of this film's cells were dropped for beginning to crystallise. r²SCAN relaxed the cells to zero pressure, though a cube keeps a shear stress of about 1 GPa, and aged them: it put a vacancy (neutral, and +2) or a proton at each O, or a hydride beside each metal atom, relaxed, undid that and relaxed again, and kept any form that was over 0.04 eV lower with no O–O or metal–metal bond. A wider search can still find lower ones. A sputtered or ALD film isn't made so, and its structure may differ.", "known_errors": "An initial-state shift can have the wrong sign beside a defect: in our first 450 or so defects, r²SCAN's hole added 0.4 to 1.0 eV at a hydroxyl, and took 0.3 to 1.0 eV from a metal with trapped electrons, 0.2 ± 0.1 from a hydride's metal and 0.1 ± 0.2 from an O beside a vacancy. Beside a charged defect that was alone, with no free carriers, the shifts would be roughly 0.2 eV higher for each positive charge and lower for each negative one, which can be 100% of them, and that isn't added. The few drawn atoms leave the zero of the shifts with a hole unsure by about 0.04 eV, or 8% of a shift of 0.5 eV. In five defects' cells, a cutoff of 600 eV or four k-points moved r²SCAN's shifts by at most 0.01 eV, or 2% of their mean size. Between gases, such shifts were within about 5% of those of PySCF with all electrons, though each metal had only two or three gases. No larger cell was tried, and no second code has repeated a film.", "lab_check": "Against hydroxyls' measured O 1s shifts in eight crystalline hydroxides and oxyhydroxides, r²SCAN's were 14% (0.16 eV) off on average, mostly too small, which passes our bar of 25%. LAK's and HSE06's were 12% off. In amorphous InGaZnO₄, ZnGa₂O₄ and ZnAl₂O₄, seven separations of O 1s from a metal's line, less the same in that metal's own oxide, were 92% (0.23 eV) off in r²SCAN, which misses that bar, though the sources themselves scatter by 0.1 to 0.3 eV. The shifts of metal–metal bonds in GaSe and InSe had the right sign and were 33% too small, but are too few for a test. No shift at a vacancy or a hydride was checked.", "series": "XPS shifts: added H atoms in amorphous In–Ga–Zn oxide (In:Ga:Zn = 2:1:3)", "cell": {"name": "cell 1, site 117", "atoms_with_no_defect": "In24 Ga12 Zn36 O90", "side_Å": 12.56, "film's_density_g/cm³": 6.06}, "charge": "−1", "hydrogen_is": "a hydroxyl", "atoms_within_4_Å_of_the_defect_or_described_below,_by_their_numbers_in_this_cell,_xyz_in_Å": "H 162: 0.00 0.00 0.00; O 81: 0.47 0.86 -0.40; O 119: -0.57 -1.17 0.30; Zn 58: 1.30 -1.87 0.31; Zn 48: 1.02 -0.09 -2.17; Zn 46: -0.12 2.21 1.07; In 18: -2.07 -0.69 -1.21; Zn 59: 2.13 1.58 0.51; In 1: -0.85 -1.04 2.37; O 99: -0.61 1.12 2.52; O 154: 2.30 -1.29 -1.31; O 117: -0.72 -0.62 -2.84; Zn 42: -0.32 2.48 -1.65; O 91: -2.12 1.49 -1.60; O 132: 1.47 -1.37 2.31; O 79: 0.96 3.25 -0.21; O 97: 1.11 1.82 -2.86; Zn 43: 2.43 0.43 2.64; O 72: -1.86 3.00 1.09; O 106: -2.53 -2.72 -1.11; O 139: -2.86 -0.42 2.62; O 96: 3.52 1.56 -0.83", "about_this_form": ["In r²SCAN this form's highest filled level lies over the conduction edge or within 0.3 eV of it, so in a larger cell the band may take its electrons.", "Its H is bonded as at charge +1, and metals nearby trap the two further electrons. Except in Ga-rich films with no In, such forms nearly always lie over their site's form at +1 in HSE06, even with the Fermi level at the conduction edge.", "The film doesn't go back once this defect is undone, so its changes include a lasting rearrangement."], "atoms": [{"line": "O 1s of atom 81", "is": "a hydroxyl's O", "neighbours_(and_how_many_O_each_metal_has)": "Zn at 2.03 Å (3 O), Zn at 2.08 Å (5 O), Zn at 2.09 Å (4 O), Zn at 2.20 Å (5 O); H at 1.059 Å", "from_the_defect_Å": 1.06, "in_the_perfect_film": "Zn at 1.88 Å (4 O), Zn at 1.92 Å (5 O), Zn at 2.08 Å (5 O), In at 2.31 Å (7 O)", "moved_from_there_Å": 2.55, "initial-state_shift_in_r²SCAN_eV": -0.32, "of_which_the_change_from_the_perfect_film_eV": 0.41, "shift_with_the_hole_eV": {"r²SCAN": -0.05, "LAK": -0.04, "HSE06": -0.12}}, {"line": "Zn 2p of atom 59", "is": "a metal with a share of the trapped electrons", "neighbours": "O at 1.93, 2.03 and 2.17 Å; nearest metal Zn at 2.41 Å", "from_the_defect_Å": 2.7, "in_the_perfect_film": "O at 1.88, 1.95, 2.01 and 2.07 Å; nearest metal Zn at 2.71 Å", "moved_from_there_Å": 0.59, "s_electrons_gained_in_r²SCAN": 0.1, "initial-state_shift_in_r²SCAN_eV": 0.74, "of_which_the_change_from_the_perfect_film_eV": 0.45, "shift_with_the_hole_eV": {"r²SCAN": -0.15, "LAK": -0.23, "HSE06": -0.26}}, {"line": "Zn 2p of atom 43", "is": "a metal with a share of the trapped electrons", "neighbours": "O at 2.04, 2.04 and 2.07 Å; nearest metal Zn at 2.43 Å", "from_the_defect_Å": 3.61, "in_the_perfect_film": "O at 1.92, 1.97, 2.05, 2.09 and 2.50 Å; nearest metal Zn at 2.77 Å", "moved_from_there_Å": 0.39, "s_electrons_gained_in_r²SCAN": 0.08, "initial-state_shift_in_r²SCAN_eV": 0.21, "of_which_the_change_from_the_perfect_film_eV": 0.64, "shift_with_the_hole_eV": {"r²SCAN": -0.4, "LAK": -0.46, "HSE06": -0.5}}], "other_atoms_within_4_Å": {"columns": "the atom (and its neighbours), its distance from the defect in Å, its initial-state shift in r²SCAN, and the change in that from the perfect film, in eV", "rows": ["O 119 (In2Zn, was In2Zn2) 1.34 -0.65 -0.41", "Zn 58 (4 O, was 5 O) 2.30 -0.04 0.21", "Zn 48 (5 O, was 4 O) 2.40 -0.59 -0.51", "Zn 46 (4 O) 2.46 0.30 0.34", "In 18 (6 O) 2.49 -0.67 0.26", "In 1 (6 O) 2.73 -0.73 -0.06", "O 99 (In2Zn2, was InZn3) 2.83 -0.51 0.50", "O 154 (InGaZn2) 2.95 -0.12 -0.05", "O 117 (In2Zn) 3.00 -0.90 -0.03", "Zn 42 (5 O, was 4 O) 3.00 0.00 -0.26", "O 91 (In3Zn) 3.05 -0.32 -0.12", "O 132 (InZn3) 3.06 -0.01 0.26", "O 79 (InZn3) 3.40 -0.21 -0.38", "O 97 (InZn3) 3.57 0.20 -0.37", "O 72 (In3Zn) 3.70 -0.01 0.02", "O 106 (In2Zn) 3.88 -1.29 -0.12", "O 139 (In2Ga) 3.90 -0.58 -0.17", "O 96 (InZn3) 3.94 0.15 0.28"]}, "initial-state_shifts_in_r²SCAN_of_the_cell's_89_O_other_than_a_hydroxyl's": {"mean_change_from_the_perfect_film_of_the_12_within_4_Å_eV": -0.05, "greatest_eV": {"here": 0.64, "at_the_same_sites_in_the_perfect_film": 0.59}, "number_over_+0.8_eV": {"here": 0, "at_the_same_sites_in_the_perfect_film": 0}}, "rough_addition_to_the_shifts_beside_the_defect_if_it_were_alone,_with_no_background_or_free_carriers,_as_a_point_charge_in_the_film's_calculated_static_permittivity_eV": -0.19, "mean_seconds_for_one_hole_on_16_vCPUs,_with_the_last_two_starting_from_r²SCAN's_orbitals": {"the start in PBEsol": 273, "r²SCAN": 399, "LAK": 443, "HSE06": 2598}, "run_times": ["r²SCAN ground state, with core levels and field gradients, in VASP, 2 runs (162 to 163 atoms): 542 to 709 s each on 16 vCPUs (AMD EPYC, Intel Xeon).", "single points with a core hole in r²SCAN, then LAK, then HSE06, in VASP, 3 runs (163 atoms): 3,331 to 4,095 s each on 16 vCPUs (Intel Xeon).", "LAK ground state, with core levels and field gradients, in VASP (163 atoms): 639 s on 16 vCPUs (Intel Xeon).", "HSE06 ground state, with core levels and field gradients, in VASP (163 atoms): 2,844 s on 16 vCPUs (Intel Xeon)."]}